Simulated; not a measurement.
{"formula": "CrNi9Al2", "space_group": "P4/mmm", "property": "Bader charges", "method": {"name": "r²SCAN, with Bader's analysis of the density", "program": "our DFT code", "known_error": "In our tests on over 100 crystals, our DFT code's and VASP's mean charges of an element differed by 0.01 e in the median, and by about 0.3 e at most, in perchlorates, where our DFT code's match a calculation with all the electrons."}, "notes": ["Sites are numbered by element in the order of the structure's list, and are given only where an element's atoms differ by 0.05 e or more.", "A Bader charge is not an oxidation state: in a salt it's usually smaller, and in an alloy it also counts how the atoms share the space.", "Our own script averages the atoms' charges, and gives any maximum of the density on a bond between two like atoms of a non-metal or metalloid to those atoms.", "Electrons between the atoms, as in an electride, count as an atom's unless the density has a maximum there.", "The remaining notes are on the crystal's structure and ground state.", "r²SCAN puts the magnetic metals Cr, Fe and Co too low in energy beside many of their compounds, so one that has been made can seem unstable, most of all where that element is among its competing phases.", "r²SCAN can give a metal moments that are too large, or that the real one lacks, and can choose the wrong order."], "values": {"mean_charges_e": {"Cr": 0.87, "Ni": -0.55, "Al": 2.04}, "charges_of_unlike_sites_e": {"Ni1": -0.28, "Ni2": -0.69, "Ni3": -0.69, "Ni4": -0.47}, "mean_basin_volumes_Å3": {"Cr": 9.6, "Ni": 12.4, "Al": 5.0}}, "structure": {"cell": {"a": 3.523, "c": 10.562}, "sites": [["Cr", "1a", 0, 0, 0], ["Ni", "1c", 0.5, 0.5, 0], ["Ni", "2e", 0, 0.5, 0.5], ["Ni", "2h", 0.5, 0.5, 0.3333], ["Ni", "4i", 0, 0.5, 0.1654], ["Al", "2g", 0, 0, 0.3346]], "relaxed_in": "r²SCAN", "starting_structure": "a calculated one, made by putting other elements into a structure from the Materials Project or the Crystallography Open Database and relaxing it with the learned potential PET-OMat"}, "ground_state": {"method": "r²SCAN", "program": "our DFT code", "energy_above_hull_meV_per_atom": 4, "magnetic_order": "ferrimagnetic"}, "run_times": {"this_property": ["Our DFT code, r²SCAN single point with Bader charges (12 atoms, 726 k-points, spin-polarised): 49 s on 16 vCPUs (AMD EPYC)."]}}